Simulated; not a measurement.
{"series": "Sn adatoms at steps of Rh", "what_changes": "the step", "about": "These values are gathered from the members' own records, and the series may have further members that aren't given here. A pair of members is compared in the methods that have both. The methods disagree on it if two put it in opposite orders, each by more than any stated margin, and it's otherwise too close to tell if one is within that margin. Signs are counted likewise. A percentage is null where the mean size is within the margin. Agreement between methods doesn't show that they're right.", "quantities": [{"quantity": "barrier for hopping along the step's foot, in eV", "methods_and_checks": ["Plane-wave PAW in the DFT code. Sites and paths were searched on a learned potential that was corrected to each member's first method, and were converged in every semilocal one, while any hybrid's values are single points. The steps lie only four to six rows apart, and wider terraces weren't tried. That, the slab's thinness and its k-mesh can each move a small value by a large part of itself. A barrier for hopping is the highest saddle on the lowest route that was found from the adatom's lowest site to a copy of it, less that site's energy. Against 5 measured barriers along steps, r²SCAN+rVV10's median error is 35% (0.27 eV), and against 10 measured Ehrlich–Schwoebel barriers it is 0.15 eV (120% of their mean size), with 0.68 eV the worst. PBEsol's are 39% and 136%, and RPBE's 30% and 98%. Always guessing the median measured value would err by 18% and 0.05 eV (44%), so both miss our marks. It was noticed afterwards that one measured descent probably counts from a trap at the step's brink. Counted so, r²SCAN+rVV10's median error falls to 0.10 eV (85%), which still misses. Real steps have kinks, at which descent can be easier."], "members": [{"member": "a B step (with a triangular microfacet) of Rh(111)", "note": "Its own record lists a doubt.", "PBEsol": 0.468, "r²SCAN+rVV10": 0.444, "RPBE": 0.377}, {"member": "a close-packed step of Rh(100)", "note": "Its own record lists a doubt.", "PBEsol": 0.512, "r²SCAN+rVV10": 0.536, "RPBE": 0.446}, {"member": "an A step (with a square microfacet) of Rh(111)", "note": "Its own record lists a doubt.", "PBEsol": 0.468, "r²SCAN+rVV10": 0.457, "RPBE": 0.404}], "agreement": {"margin": 0.02, "all methods": {"on_each_member's_sign": {"agree": 3, "disagree": 0}, "on_each_pair's_order": {"agree": 2, "disagree": 0, "too_close_to_tell": 1}}, "r²SCAN+rVV10 against PBEsol": {"on_each_member's_sign": {"agree": 3, "disagree": 0}, "on_each_pair's_order": {"agree": 2, "disagree": 0, "too_close_to_tell": 1}, "mean_difference": -0.00367, "mean_absolute_difference_as_percent_of_the_mean_size": 4.1, "mean_absolute_difference_in_changes_between_members_as_percent_of_their_mean_size": 109.1}, "RPBE against PBEsol": {"on_each_member's_sign": {"agree": 3, "disagree": 0}, "on_each_pair's_order": {"agree": 2, "disagree": 0, "too_close_to_tell": 1}, "mean_difference": -0.0737, "mean_absolute_difference_as_percent_of_the_mean_size": 15.3, "mean_absolute_difference_in_changes_between_members_as_percent_of_their_mean_size": 61.4}}}, {"quantity": "Ehrlich–Schwoebel barrier, by a hop, in eV", "methods_and_checks": ["Plane-wave PAW in the DFT code. Sites and paths were searched on a learned potential that was corrected to each member's first method, and were converged in every semilocal one, while any hybrid's values are single points. The steps lie only four to six rows apart, and wider terraces weren't tried. That, the slab's thinness and its k-mesh can each move a small value by a large part of itself. An Ehrlich–Schwoebel barrier is the descent's saddle less that of the terrace's hop. Against 5 measured barriers along steps, r²SCAN+rVV10's median error is 35% (0.27 eV), and against 10 measured Ehrlich–Schwoebel barriers it is 0.15 eV (120% of their mean size), with 0.68 eV the worst. PBEsol's are 39% and 136%, and RPBE's 30% and 98%. Always guessing the median measured value would err by 18% and 0.05 eV (44%), so both miss our marks. It was noticed afterwards that one measured descent probably counts from a trap at the step's brink. Counted so, r²SCAN+rVV10's median error falls to 0.10 eV (85%), which still misses. Real steps have kinks, at which descent can be easier."], "members": [{"member": "a B step (with a triangular microfacet) of Rh(111)", "note": "Its own record lists a doubt.", "PBEsol": 0.524, "r²SCAN+rVV10": 0.536, "RPBE": 0.456}, {"member": "a close-packed step of Rh(100)", "note": "Its own record lists a doubt.", "PBEsol": 0.427, "r²SCAN+rVV10": 0.469, "RPBE": 0.35}, {"member": "an A step (with a square microfacet) of Rh(111)", "note": "Its own record lists a doubt.", "PBEsol": 0.405, "r²SCAN+rVV10": 0.431, "RPBE": 0.333}], "agreement": {"margin": 0.02, "all methods": {"on_each_member's_sign": {"agree": 3, "disagree": 0}, "on_each_pair's_order": {"agree": 2, "disagree": 0, "too_close_to_tell": 1}}, "r²SCAN+rVV10 against PBEsol": {"on_each_member's_sign": {"agree": 3, "disagree": 0}, "on_each_pair's_order": {"agree": 3, "disagree": 0}, "mean_difference": 0.0267, "mean_absolute_difference_as_percent_of_the_mean_size": 5.9, "mean_absolute_difference_in_changes_between_members_as_percent_of_their_mean_size": 25.2}, "RPBE against PBEsol": {"on_each_member's_sign": {"agree": 3, "disagree": 0}, "on_each_pair's_order": {"agree": 2, "disagree": 0, "too_close_to_tell": 1}, "mean_difference": -0.0723, "mean_absolute_difference_as_percent_of_the_mean_size": 16.0, "mean_absolute_difference_in_changes_between_members_as_percent_of_their_mean_size": 7.6}}}, {"quantity": "Ehrlich–Schwoebel barrier, by exchange, in eV", "methods_and_checks": ["Plane-wave PAW in the DFT code. Sites and paths were searched on a learned potential that was corrected to each member's first method, and were converged in every semilocal one, while any hybrid's values are single points. The steps lie only four to six rows apart, and wider terraces weren't tried. That, the slab's thinness and its k-mesh can each move a small value by a large part of itself. An Ehrlich–Schwoebel barrier is the descent's saddle less that of the terrace's hop. Against 5 measured barriers along steps, r²SCAN+rVV10's median error is 35% (0.27 eV), and against 10 measured Ehrlich–Schwoebel barriers it is 0.15 eV (120% of their mean size), with 0.68 eV the worst. PBEsol's are 39% and 136%, and RPBE's 30% and 98%. Always guessing the median measured value would err by 18% and 0.05 eV (44%), so both miss our marks. It was noticed afterwards that one measured descent probably counts from a trap at the step's brink. Counted so, r²SCAN+rVV10's median error falls to 0.10 eV (85%), which still misses. Real steps have kinks, at which descent can be easier."], "members": [{"member": "a B step (with a triangular microfacet) of Rh(111)", "note": "Its own record lists a doubt.", "PBEsol": 0.569, "r²SCAN+rVV10": 0.486, "RPBE": 0.527}, {"member": "a close-packed step of Rh(100)", "note": "Its own record lists a doubt.", "PBEsol": 0.734, "r²SCAN+rVV10": 0.649, "RPBE": 0.642}, {"member": "an A step (with a square microfacet) of Rh(111)", "note": "Its own record lists a doubt.", "PBEsol": 0.71, "r²SCAN+rVV10": 0.69, "RPBE": 0.639}], "agreement": {"margin": 0.02, "all methods": {"on_each_member's_sign": {"agree": 3, "disagree": 0}, "on_each_pair's_order": {"agree": 2, "disagree": 1}}, "r²SCAN+rVV10 against PBEsol": {"on_each_member's_sign": {"agree": 3, "disagree": 0}, "on_each_pair's_order": {"agree": 2, "disagree": 1}, "mean_difference": -0.0627, "mean_absolute_difference_as_percent_of_the_mean_size": 9.3, "mean_absolute_difference_in_changes_between_members_as_percent_of_their_mean_size": 39.4}, "RPBE against PBEsol": {"on_each_member's_sign": {"agree": 3, "disagree": 0}, "on_each_pair's_order": {"agree": 2, "disagree": 0, "too_close_to_tell": 1}, "mean_difference": -0.0683, "mean_absolute_difference_as_percent_of_the_mean_size": 10.2, "mean_absolute_difference_in_changes_between_members_as_percent_of_their_mean_size": 30.3}}}, {"quantity": "energy at the step's foot, from the terrace, in eV", "methods_and_checks": ["Plane-wave PAW in the DFT code. Sites and paths were searched on a learned potential that was corrected to each member's first method, and were converged in every semilocal one, while any hybrid's values are single points. The steps lie only four to six rows apart, and wider terraces weren't tried. That, the slab's thinness and its k-mesh can each move a small value by a large part of itself. It is negative where the step's foot binds the adatom more strongly than the terrace does. It wasn't checked against measurements."], "members": [{"member": "a B step (with a triangular microfacet) of Rh(111)", "note": "Its own record lists a doubt.", "PBEsol": -0.82, "r²SCAN+rVV10": -0.788, "RPBE": -0.604}, {"member": "a close-packed step of Rh(100)", "note": "Its own record lists a doubt.", "PBEsol": -0.39, "r²SCAN+rVV10": -0.402, "RPBE": -0.289}, {"member": "an A step (with a square microfacet) of Rh(111)", "note": "Its own record lists a doubt.", "PBEsol": -1.07, "r²SCAN+rVV10": -1.056, "RPBE": -0.839}], "agreement": {"margin": 0.02, "all methods": {"on_each_member's_sign": {"agree": 3, "disagree": 0}, "on_each_pair's_order": {"agree": 3, "disagree": 0}}, "r²SCAN+rVV10 against PBEsol": {"on_each_member's_sign": {"agree": 3, "disagree": 0}, "on_each_pair's_order": {"agree": 3, "disagree": 0}, "mean_difference": 0.0113, "mean_absolute_difference_as_percent_of_the_mean_size": 2.5, "mean_absolute_difference_in_changes_between_members_as_percent_of_their_mean_size": 6.5}, "RPBE against PBEsol": {"on_each_member's_sign": {"agree": 3, "disagree": 0}, "on_each_pair's_order": {"agree": 3, "disagree": 0}, "mean_difference": 0.183, "mean_absolute_difference_as_percent_of_the_mean_size": 24.0, "mean_absolute_difference_in_changes_between_members_as_percent_of_their_mean_size": 19.1}}}, {"quantity": "adsorption energy at the step's foot, in eV", "methods_and_checks": ["Plane-wave PAW in the DFT code. Sites and paths were searched on a learned potential that was corrected to each member's first method, and were converged in every semilocal one, while any hybrid's values are single points. The steps lie only four to six rows apart, and wider terraces weren't tried. That, the slab's thinness and its k-mesh can each move a small value by a large part of itself. An adsorption energy is from the clean slab and the free atom, and is negative where the atom binds. Against 26 measured adsorption energies of metal atoms, nearly all on metals, r²SCAN+rVV10's median error is 26% (0.53 eV; always guessing the measured median gives 15%), and it binds too strongly in 21. That misses our mark of 10%."], "members": [{"member": "a B step (with a triangular microfacet) of Rh(111)", "note": "Its own record lists a doubt.", "PBEsol": -5.861, "r²SCAN+rVV10": -5.765, "RPBE": -4.705}, {"member": "a close-packed step of Rh(100)", "note": "Its own record lists a doubt.", "PBEsol": -6.075, "r²SCAN+rVV10": -6.02, "RPBE": -4.922}, {"member": "an A step (with a square microfacet) of Rh(111)", "note": "Its own record lists a doubt.", "PBEsol": -6.101, "r²SCAN+rVV10": -6.018, "RPBE": -4.933}], "agreement": {"margin": 0.02, "all methods": {"on_each_member's_sign": {"agree": 3, "disagree": 0}, "on_each_pair's_order": {"agree": 2, "disagree": 0, "too_close_to_tell": 1}}, "r²SCAN+rVV10 against PBEsol": {"on_each_member's_sign": {"agree": 3, "disagree": 0}, "on_each_pair's_order": {"agree": 2, "disagree": 0, "too_close_to_tell": 1}, "mean_difference": 0.078, "mean_absolute_difference_as_percent_of_the_mean_size": 1.3, "mean_absolute_difference_in_changes_between_members_as_percent_of_their_mean_size": 17.1}, "RPBE against PBEsol": {"on_each_member's_sign": {"agree": 3, "disagree": 0}, "on_each_pair's_order": {"agree": 2, "disagree": 0, "too_close_to_tell": 1}, "mean_difference": 1.16, "mean_absolute_difference_as_percent_of_the_mean_size": 19.3, "mean_absolute_difference_in_changes_between_members_as_percent_of_their_mean_size": 6.2}}}]}